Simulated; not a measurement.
{"formula": "NbCo4Ni", "space_group": "F-43m", "property": "orbital make-up of the electronic states", "method": {"name": "r²SCAN, with Löwdin's projections of the states", "program": "our DFT code", "known_error": "In our tests on 61 crystals, our DFT code and VASP agreed within 0.05 eV on a centre and 1 point on a share nine times in ten, but another choice of orbitals often changes a share by 10 to 60% of itself, and typically moves a centre by 0.1 eV, or by 0.3 for an early metal's d and 0.7 for a metal's p."}, "notes": ["Our DFT code projects the states on free atoms' orbitals, made orthogonal by Löwdin's method, and our own script averages over energy, so counts and shares are approximate.", "A shell's centre is the mean energy of the middle 80% of its filled states, over all its element's atoms, and its marks are the means around their 10% and 90% points. Its count includes its share of the bonds, so a formally empty shell has one too.", "Energies are from the Fermi level, and states are counted down to −12 eV, or −17 for Nb 4d. A shell may have gaps between its marks, so its centre is a mean and needn't be a level. Weight in a distant band can pull a mark far out, and the centre too.", "Densities of states are of both spins, and are converged to about 5%, except beside narrow peaks and in dips. Those at the Fermi level are averaged over about 0.1 eV, so beside a steep edge they take in its tail.", "The rest of the states lies in shells that aren't named, such as most elements' outer s, or in no orbital, as between the atoms. Most metals' empty p shells aren't projected on, so their neighbours' counts and shares take in part of that weight.", "The remaining notes are on the crystal's structure and ground state.", "r²SCAN puts the magnetic metals Cr, Fe and Co too low in energy beside many of their compounds, so one that has been made can seem unstable, most of all where that element is among its competing phases.", "r²SCAN can give a metal moments that are too large, or that the real one lacks, and can choose the wrong order."], "structure": {"cell": {"a": 6.603}, "sites": [["Nb", "4a", 0, 0, 0], ["Co", "16e", 0.6249, 0.6249, 0.6249], ["Ni", "4c", 0.25, 0.25, 0.25]], "relaxed_in": "r²SCAN", "starting_structure": "a calculated one from the Alexandria database"}, "values": {"filled_shells": {"Nb 4d": {"electrons_per_atom": 4.5, "centre_eV": -2.93, "lower_mark_eV": -5.3, "upper_mark_eV": -0.6}, "Co 3d": {"electrons_per_atom": 7.7, "centre_eV": -3.04, "lower_mark_eV": -5.0, "upper_mark_eV": -1.0}, "Ni 3d": {"electrons_per_atom": 8.8, "centre_eV": -1.74, "lower_mark_eV": -3.4, "upper_mark_eV": -0.6}}, "states_at_the_fermi_level_per_eV_per_atom": 1.18, "mean_states_per_eV_per_atom_in_ranges_from_the_fermi_level": {"−1.5 to 0 eV": 1.12, "−0.3 to 0 eV": 1.01, "0 to 0.3 eV": 1.27, "0 to 1.5 eV": 1.03}, "shares_at_the_fermi_level_percent": {"Co 3d": 66, "Ni 3d": 15, "Nb 4d": 11, "the rest": 8}, "states_at_the_fermi_level_per_eV_per_atom_of_its_element": {"Nb 4d": 0.81, "Co 3d": 1.16, "Ni 3d": 1.05}}, "ground_state": {"method": "r²SCAN", "program": "our DFT code", "energy_above_hull_meV_per_atom": 80, "magnetic_order": "ferrimagnetic"}, "notes_on_the_results": {"notes": ["Within 1.5 eV of the Fermi level the density of states, per eV and atom and averaged over about 0.1 eV, is highest (1.80) at the lower end of that range. Within 1.5 eV of the Fermi level it is lowest (0.52) at +1.10 eV."]}, "run_times": {"this_property": ["Our DFT code, r²SCAN single point with density of states (6 atoms, 9×9×9 k-mesh, 17×17×17 k-mesh for the density of states, spin-polarised): 2.5 min on 4 vCPUs (Intel Xeon)."]}}